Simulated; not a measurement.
{"formula": "Ru2TiSn", "space_group": "Fm-3m", "property": "relaxed structure and ground state", "method": {"name": "AM05", "program": "VASP 6.6.1", "in_general": "The crystal is relaxed with density functional theory in VASP, a plane-wave PAW code, using AM05, a GGA functional, with spin. DFT starts from a learned potential's guess (PET-MAD or PET-OMat) where that lies near the starting structure, and from the starting structure too where the guess goes far. A few collinear magnetic orders are tried wherever a moment survives, and the relaxation keeps the starting symmetry unless such an order lowers it. All this is at 0 K, for perfectly ordered crystals, without zero-point energy, spin–orbit coupling, a Hubbard U or long-range dispersion forces. VASP gives the energies, forces and stresses, and our own optimiser moves the atoms and the cell, with the stress corrected for the finite cutoff."}, "structure": {"cell": {"a": 6.212}, "sites": [["Ru", "8c", 0.25, 0.25, 0.25], ["Ti", "4a", 0, 0, 0], ["Sn", "4b", 0.5, 0.5, 0.5]], "relaxed_in": "AM05", "starting_structure": "a calculated one from the Materials Cloud three-dimensional crystals database, as copied in the data set Massive Atomic Diversity", "before_relaxation": {"space_group": "Fm-3m", "cell": {"a": 6.216}, "sites": [["Ru", "8c", 0.25, 0.25, 0.25], ["Ti", "4a", 0, 0, 0], ["Sn", "4b", 0.5, 0.5, 0.5]]}}, "values": {"volume_Å3_per_atom": 14.98, "density_g_per_cm3": 10.22, "formation_energy_eV_per_atom": -0.586, "band_gap_eV": 0.0, "magnetic_order": "none"}, "notes_on_the_results": {"notes": ["Relaxed Ru₂TiSn: space group Fm-3m, 4 atoms in the primitive cell, 14.98 Å³ per atom, 10.22 g/cm³", "Neighbours: Ru has 4 Ti at 2.69 Å, 4 Sn at 2.69 Å and 6 Ru at 3.11 Å. Ti has 8 Ru at 2.69 Å and 6 Sn at 3.11 Å. Sn has 8 Ru at 2.69 Å and 6 Ti at 3.11 Å.", "Formation energy: −0.586 eV per atom, from hcp Ru (space group P6_3/mmc), ω-Ti (space group P6/mmm; AM05 puts this form 16 meV per atom lower than hcp Ti) and grey Sn (space group Fd-3m).", "Magnetism: no moments. No lower state came from starting with parallel spins.", "Band gap (AM05): none, as the valence and conduction bands overlap, by at least 0.14 eV. The density of states at the Fermi level, averaged over about 0.1 eV, is 0.04 per eV per atom."]}, "run_times": {"this_calculation": ["VASP, AM05 single point, 3 runs (4 atoms, light settings): from 14 s (7×7×7 k-mesh) to 20 s (4×4×4 k-mesh, spin-polarised) on 16 vCPUs (AMD EPYC), summing to 53 s.", "The learned potential PET-OMat, finite-difference Hessian to precondition DFT's relaxation, 2 runs (4 atoms): 8 to 9 s each on 4 vCPUs (Intel Xeon).", "VASP, AM05 relaxation, 2 runs (4 atoms): 27 s (7×7×7 k-mesh, 2 steps) and 65 s (12×12×12 k-mesh, 3 steps) on 16 vCPUs.", "VASP, AM05 single point with band energies (4 atoms, 9×9×9 k-mesh, bands at 317 k-points): 70 s on 16 vCPUs (AMD EPYC).", "Together these used 58 vCPU-minutes."]}}